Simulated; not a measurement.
{"formula": "Sm3Rh2", "space_group": "R-3", "property": "electron–phonon coupling and superconductivity", "method": {"name": "Harmonic phonons and their coupling to the electrons by linear response in r²SCAN, without spin–orbit coupling, and then the isotropic Eliashberg equations, with an assumed μ* of 0.13, the conventional value (arXiv:cond-mat/9604124), which we take at the phonons' root mean square energy", "program": "our DFT code", "known_error": "In our tests on 39 superconductors it gave 0.3 to 5.5 times the measured transition temperature, and typically 1.3 times, on 20 its λ was typically 1.5 times the value inferred from experiment, and a few metals that hardly superconduct, or don't, got transitions of up to 12 K, but no crystal in those tests has 4f moments."}, "notes": ["The mesh of phonons stands for a supercell 12 Å wide. The electrons' smearing of 0.4 eV, with which the phonons were calculated, can hide a weak charge-density wave. For the sums over the Fermi surface, the phonons and their coupling were interpolated onto a much denser mesh.", "The 4f moments of Sm, which would break the pairs and could remove any transition, are left out.", "Our own script gets the gap at 0 K, which is Δ and not 2Δ, from the isotropic transition by Mitrović's fit, the coherence length from that gap, and the penetration depth from λ and the plasma energy, as means over directions for a crystal without defects.", "The remaining notes are on the crystal's structure and ground state.", "Sm is calculated as trivalent, with its 4f electrons held in the core, so their moment and levels are left out. Its PAW file is pslibrary's, regenerated with an added f projector that was set by agreement with VASP."], "caution": "Some of these results are doubtful; see the notes after them.", "values": {"electron_phonon_coupling_lambda": 0.53, "lambda_by_the_element_that_moves": {"Sm": 0.32, "Rh": 0.21}, "three_lowest_branches_share_of_lambda_percent": 18, "most_strongly_coupled_share_of_the_zone_that_gives_half_of_lambda_percent": 44, "superconducting_temperature_without_4f_moments_K": 0.8, "superconducting_temperature_at_other_mu_star_without_4f_moments_K": {"0.10": 1.3, "0.16": 0.45}, "superconducting_temperature_anisotropic_without_4f_moments_K": 0.84, "superconducting_temperature_by_mcmillans_formula_without_4f_moments_K": 0.91, "superconducting_temperature_by_allen_and_dynes_formula_without_4f_moments_K": 0.93, "superconducting_gap_without_4f_moments_meV": 0.12, "london_penetration_depth_without_4f_moments_nm": 130, "coherence_length_without_4f_moments_nm": 280, "sommerfeld_coefficient_with_phonon_enhancement_mJ_per_K2_per_mol_of_formula_units": 10, "states_of_both_spins_at_fermi_level_per_eV_per_atom": 0.57, "plasma_energy_eV": 1.9, "root_mean_square_fermi_speed_1e6_m_per_s": 0.25, "coupling_weighted_logarithmic_mean_phonon_energy_meV": 7.8, "coupling_weighted_root_mean_square_phonon_energy_meV": 9.2, "lambda_times_mean_square_phonon_energy_meV2": 46, "phonon_energy_below_which_half_of_lambda_lies_meV": 7.7, "highest_phonon_energy_meV": 18}, "structure": {"cell": {"a": 8.74, "c": 16.604}, "sites": [["Sm", "3a", 0, 0, 0], ["Sm", "6c", 0, 0, 0.2031], ["Sm", "18f", 0.0153, 0.2611, 0.5939], ["Rh", "18f", 0.0201, 0.6149, 0.5694]], "relaxed_in": "r²SCAN", "starting_structure": "a measured one from the Crystallography Open Database"}, "ground_state": {"method": "r²SCAN", "program": "our DFT code", "energy_above_hull_meV_per_atom": 5, "magnetic_order_without_4f_moments": "none"}, "notes_on_the_results": {"notes": ["The density of states is averaged over much less than 0.1 eV, and a mean over that range differs from it.", "The anisotropic transition temperature is from equations that let the gap vary over the Fermi surface, and follow the density of states away from the Fermi level. At a quarter of that temperature, the middle 90% of the states at the Fermi level have gaps of 0.097 to 0.159 meV, a spread of 50% of their mean. With a transition under 1 K, that spread is unsure, and isn't among the values.", "With an eighth of the points on the mesh for the Fermi surface, λ comes out within 1%, and the transition within 0.1 K. The density of states on the mesh for the Fermi surface is 4% below the converged one, so λ is probably about as much too low. The figure that is given for the states at the Fermi level is the converged one, and not the mesh's. The phonons' own mesh wasn't refined. At q = (0, 0, 1.5) and q = (0.5, 0, 0.5) in the reciprocal axes of the cell that is given, where a distortion would double the primitive cell, the phonons are merely interpolated, so an instability there could be missed."]}, "run_times": {"this_property": ["Our DFT code, r²SCAN single point (15 atoms, 3×3×3 k-mesh): 14 s on 4 vCPUs (Intel Xeon).", "Our DFT code, r²SCAN single point (15 atoms, 324 k-points): 37 s on 16 vCPUs (Intel Xeon).", "Our DFT code, r²SCAN relaxation (15 atoms, 5×5×5 k-mesh, 4 steps): 11 s on 16 vCPUs (Intel Xeon).", "Our DFT code, r²SCAN DFPT electron–phonon coupling with its ground state, Boltzmann resistivity and Eliashberg equations (15 atoms, 108 k-points, 4-point q-mesh, 2,048-point fine k- and q-mesh): 88 min on 60 vCPUs (Intel Xeon).", "Together these used 89 vCPU-hours."]}}